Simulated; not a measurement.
{"formula": "Rb4Cu2BiSb", "space_group": "Amm2", "property": "refractive index and optical absorption", "method": {"name": "r²SCAN+rVV10 by independent particles, moved to HSE06's gap, without excitons, local fields, phonons or spin–orbit coupling", "program": "dft", "known_error": "In our tests on 54 crystals with direct gaps over 1.2 eV, it missed the refractive index measured below the gap by 3% on average, while Abbe numbers were about a quarter too high, and absorption near the edge was often only half the measured."}, "notes": ["If p, d or f levels of Bi and Sb form a band edge, spin–orbit coupling mixes them, which can brighten a weak or forbidden transition, though not one that parity forbids, and can shrink the spread between polarisations.", "The onsets share the error of HSE06's gap. In our tests on 56 compounds of Tl, Pb or Bi, HSE06 without spin–orbit coupling missed the measured gap by 0.5 eV on average, and was usually too wide.", "The remaining notes are on the crystal's structure and ground state.", "Without spin–orbit coupling, a narrow gap in r²SCAN+rVV10 of a compound of Sb, Te, Hg or Tl can be too wide as well as too narrow.", "With spin–orbit coupling a gap in r²SCAN+rVV10 is usually too narrow, so it needn't be nearer the real one than the gap without."], "caution": "Some of these results are doubtful; see the notes after them.", "structure": {"cell": {"a": 6.554, "b": 11.069, "c": 7.924}, "sites": [["Rb", "4d", 0, 0.162, 0], ["Rb", "4e", 0.5, 0.1692, 0.334], ["Cu", "4c", 0.2791, 0, 0.6729], ["Bi", "2a", 0, 0, 0.4424], ["Sb", "2b", 0.5, 0, 0.9276]], "relaxed_in": "r²SCAN+rVV10", "starting_structure": "a calculated one from the Open Quantum Materials Database"}, "values": {"refractive_index_at_long_wavelengths": 2.6, "electronic_permittivity": 6.77, "refractive_index_at_589_nm": 3.39, "refractive_index_at_589_nm_by_polarisation": {"along a": 3.58, "along b": 2.96, "along c": 3.59}, "birefringence_at_long_wavelengths": 0.35, "birefringence_at_589_nm": 0.626, "abbe_number": null, "onset_of_direct_absorption_at_1_per_μm_eV": 2.05, "onset_above_band_gap_eV": 0.61, "onset_of_direct_absorption_at_10_per_μm_eV": 2.34, "direct_absorption_at_589_nm_per_μm": 1.7, "efficiency_of_an_ideal_solar_cell_0.5_μm_thick_by_direct_absorption_percent": 16.1}, "ground_state": {"method": "r²SCAN+rVV10", "program": "dft", "energy_above_hull_meV_per_atom": 59, "magnetic_order": "none"}, "notes_on_the_results": {"notes": ["Every transition is moved up by 0.33 eV, which makes the least direct gap 1.57 eV, as in HSE06. The band gap in HSE06 is 1.44 eV, and without phonons nothing is absorbed between the two.", "The transition across r²SCAN+rVV10's least direct gap, at Γ, is weak: its Kane energy 2|p|²/m is 0.04 eV, as a mean over polarisations (0.00 along a, 0.12 along b and 0.00 along c). The first transition at that point whose mean Kane energy is 1 eV or more lies 0.69 eV higher.", "Direct absorption that is under 1 per μm, but can still matter in a thick piece, begins at the least direct gap of 1.57 eV.", "Some polarisation reaches 1 per μm at 1.87 eV, and at 2.21 eV all of them do, a spread of 0.34 eV. By axis, it is first reached at 2.21 eV along a, 1.87 eV along b and 2.17 eV along c.", "Up to 9 eV, the mean ε₂, smoothed by 0.1 eV, has a peak of 12 at 2.8 eV.", "Light of 589 nm lies above the direct gap, so the index there is the real part of a complex one, which we haven't tested and which can change fast with the wavelength. The mean index rises by 0.8739 from 656 to 486 nm, for an Abbe number of 2.7, which doesn't count, since the crystal absorbs at or near those wavelengths.", "Sunlight (AM1.5G) offers 31.2 mA/cm² above the band gap of 1.44 eV, of which a film 500 nm thick on a mirror, with no reflection at its front, absorbs 15.5 by direct transitions. With only the radiative loss of a perfect absorber with that gap, a film's efficiency would be 16.1%.", "Spin–orbit coupling, which is left out, narrows the least direct gap by 0.11 eV, and may move the onsets by as much."]}, "run_times": {"this_property": ["HSE06 single point (8 atoms, 64 k-points): 41 s on 16 vCPUs (Intel Xeon).", "r²SCAN+rVV10 single point with independent-particle optics (8 atoms, 72 k-points, 36-point k-mesh for the optics, 102 bands, k·p interpolation between the k-points): 72 s on 4 vCPUs (Intel Xeon).", "r²SCAN+rVV10 single point with independent-particle optics (8 atoms, 72 k-points, 1 k-point for the optics, 15 empty bands): 53 s on 4 vCPUs (Intel Xeon).", "Together these used 19 vCPU-minutes."]}}